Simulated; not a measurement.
{"material": "R-3m PdCoO₂(0001) on I4/mcm Mo₅Si₃(110)", "family": "joints between two conductors", "design": {"substrate": "Mo5Si3", "film": "PdCoO2", "fit": 1}, "method": "One abrupt interface between two stoichiometric slabs in vacuum, at 0 K, with the film strained to the substrate. Indices are on the axes of each space group's standard setting. Each crystal was relaxed beforehand in r²SCAN+rVV10 in VASP. The learned potential PET-MAD ranked its faces and endings, and with D3 chose the arrangement, and but for magnetic metals and some other magnets set the film's thinning and inner displacements and each slab's far face, which DFT holds as they are. r²SCAN+rVV10 in our DFT code (PAW, 480 eV, dipole correction) relaxed up to 6 Å on each side of the interface, and the same atoms of each slab alone, for up to three pairs of endings. The values are those of the pair with the highest work of separation less the cost of its two cuts, which is the potential's less what the bare slabs gain in DFT.", "check_against_measurements": {"summary": "The works were compared with published values for 30 pairs. The 6 pairs of solid elements, whose values rest on estimated surface energies, were 0.27 J/m² off (root mean square), but the 24 of a metal on a carbide, nitride or boride, mostly measured as liquid drops and then raised by 28% (the median by which the solid metals' calculated surface energies exceed their liquids' measured surface tensions), were 1.3 J/m² too high on average, and their differences hardly beat predicting none (1.15 against 1.26 J/m²). The work functions of 41 faces, nearly all of elements, were 0.31 eV off, and 0.11 eV too low on average. Works between other compounds, and the distance, are unchecked. About a fifth of the library was added after this comparison: most of its magnets, ordered alloys and semimetals, every crystal of over 24 atoms, and those with Pr, Nd or a noble gas.", "properties": {"work of separation": {"bar": "missed, with an error in a change of 1.18 J/m², against a bar of 0.45 and 1.44 for predicting no change", "least_change_taken_as_resolved": "1.45 J/m²"}, "contact potential": {"bar": "missed, with an error in a change of 0.41 eV, against a bar of 0.30 and 0.82 for predicting no change", "least_change_taken_as_resolved": "0.45 eV"}}}, "warnings": ["Nothing tests how far the two crystals would react in time, or whether this interface could be grown. Other faces, endings or oxygen contents can give very different values."], "substrate": {"formula": "Mo5Si3", "space_group": "I4/mcm", "lattice_lengths_A": [9.634, 9.634, 4.892], "face": "(110)", "cells_in_the_ending": 1, "outer_planes_before_relaxing": "Mo₂Si, Mo₂ at 1.0 Å, Mo₂Si₂ at 2.4 Å", "on_the_relaxed_bare_face": "each element's outermost atom lies at a depth of 0.0 Å for Si and 0.2 Å for Mo", "bare_work_function_eV": 4.57}, "film": {"formula": "PdCoO2", "space_group": "R-3m", "lattice_lengths_A": [2.817, 2.817, 17.74], "face": "(0001)", "cells_in_the_ending": 1, "outer_planes_before_relaxing": "Pd, O at 2.0 Å, Co at 3.0 Å", "on_the_relaxed_bare_face": "each element's outermost atom lies at a depth of 0.0 Å for Pd, 2.1 Å for O and 3.0 Å for Co", "note": "The lattice lengths are the unstrained crystal's, and the bare levels the strained film's.", "bare_work_function_eV": 4.62}, "fit": "5 cells of PdCoO₂(0001) on 1 of Mo₅Si₃(110), with [10-10] along [001], in 33.3 Å² and 72 atoms; the film is strained by +0.3% and −3.3% in the plane and +0.8% along its normal", "values": {"work_of_separation_J_per_m2": 5.44, "shortest_distance_across_A": 2.42, "contact_potential_eV": 0.05}, "standard_errors": {"work_of_separation_J_per_m2": 0.04, "contact_potential_eV": 0.16, "shortest_distance_across_A": 0.07}, "definitions": {"work_of_separation_J_per_m2": "The energy to part the interface into two relaxed slabs, with the film still strained.", "shortest_distance_across_A": "The shortest distance between an atom of the substrate and one of the film.", "contact_potential_eV": "The film's work function less the substrate's, on the bare faces that join.", "standard_errors": "Rough allowances for tied endings, a field in a slab, charge in r²SCAN's bands or a semimetal's gap on the k-mesh. They aren't statistical, and leave out the method's own error."}, "search": ["the learned potential PET-MAD, with D3's dispersion, relaxed 48 placings of 6 pairs of endings, and has a work of separation of 5.45 J/m² for this one", "Mo₅Si₃ ends, before relaxing and in one cell of its face, in Mo₂Si, Mo₂ at 1.0 Å, Mo₂Si₂ at 2.4 Å", "PdCoO₂ ends, before relaxing and in one cell of its face, in Pd, O at 2.0 Å, Co at 3.0 Å"], "other_endings": ["in the same DFT with Mo₅Si₃ ending in Si₂, Mo₂Si at 1.0 Å, Mo₂ at 2.0 Å, which ranks 0.06 J/m² behind: contact potential −0.27 eV and work of separation 5.37 J/m², with a bare work function of 4.89 eV for Mo₅Si₃ and Pd–Si nearest across (its joined cell's furthest atom, of Pd, moved 0.70 Å; less sure, for the start of a reaction or of mixing)", "in the same DFT with Mo₅Si₃ ending in Si, Mo₂Si at 1.0 Å, Mo₂ at 2.0 Å (the cut goes through a plane of Si₂, and leaves it partly filled, with Si), which ranks 0.25 J/m² behind: contact potential −0.27 eV and work of separation 5.28 J/m², with a bare work function of 4.89 eV for Mo₅Si₃ and Pd–Si nearest across (its joined cell's furthest atom, of Pd, moved 0.49 Å)", "another pair of endings ties with the first, in this ranking or in the potential's alone, so its values could have come first"], "bonding": "shortest distance across 2.42 Å (Pd–Si, the film's atom first); contacts within 1.17 times their covalent radii and 0.7 Å of both atoms' shortest: Pd–Si 9.0 per nm² at 2.42–2.50 Å, Pd–Mo 36.0 per nm² at 2.58–3.11 Å", "structure": {"cell_A": [[4.892, 0.0, 0.0], [2.446, 6.812, 0.0], [0.0, 0.0, 38.4]], "symbols": "Si Si Mo Mo Si Mo Mo Mo Mo Si Si Mo Mo Si Mo Mo Si Si Mo Mo Si Mo Mo Mo Mo Si Si Mo Mo Si Mo Mo O Co O Pd O Co O Pd O Co O Pd O Co O Pd O Co O Pd O Co O Pd O Co O Pd O Co O Pd O Co O Pd O Co O Pd", "substrate_atoms": 32, "positions_from_the_learned_potential_A": [[3.67, 0.0, 7.08], [1.22, 0.0, 7.09], [2.44, 4.76, 8.12], [2.45, 2.07, 8.12], [4.89, 3.41, 8.11], [4.89, 1.04, 9.1], [4.89, 5.78, 9.1], [3.67, 3.41, 10.49], [6.11, 3.41, 10.49], [2.45, 5.71, 10.48], [2.44, 1.11, 10.48], [4.89, 5.81, 11.84], [4.89, 1.0, 11.84], [4.89, 3.41, 12.75], [2.45, 2.05, 12.88], [2.45, 4.76, 12.88], [1.22, 0.0, 13.88], [3.67, 0.0, 13.88], [4.89, 4.75, 14.87], [4.89, 2.06, 14.87], [2.45, 3.4, 14.97], [2.45, 1.02, 15.93], [2.45, 5.79, 15.93], [1.23, 3.4, 17.25], [3.65, 3.41, 17.26], [4.9, 5.74, 17.21], [4.89, 1.07, 17.21], [2.47, 5.83, 18.76], [2.46, 0.97, 18.76], [2.42, 3.4, 19.65], [4.92, 2.06, 19.44], [4.92, 4.74, 19.44], [4.92, 2.04, 31.32], [0.86, 0.67, 30.43], [4.14, 6.12, 29.42], [4.13, 6.12, 27.46], [4.12, 6.12, 25.47], [4.96, 2.02, 24.5], [0.9, 0.66, 23.5], [0.97, 0.61, 21.33], [2.48, 3.4, 31.32], [3.3, 2.03, 30.43], [4.14, 0.67, 29.42], [4.13, 0.67, 27.46], [4.12, 0.67, 25.47], [2.52, 3.39, 24.52], [3.34, 2.03, 23.54], [3.27, 2.02, 21.44], [2.48, 6.12, 31.32], [3.3, 4.76, 30.43], [4.14, 3.4, 29.42], [4.13, 3.39, 27.46], [4.14, 3.39, 25.48], [2.51, 6.12, 24.49], [3.34, 4.75, 23.54], [3.27, 4.77, 21.44], [4.92, 4.76, 31.32], [5.75, 3.4, 30.43], [1.69, 2.03, 29.42], [1.68, 2.03, 27.46], [1.68, 2.02, 25.48], [4.96, 4.76, 24.5], [5.8, 3.39, 23.58], [5.72, 3.4, 21.54], [2.48, 0.67, 31.32], [5.75, 6.12, 30.43], [6.58, 4.76, 29.42], [6.58, 4.76, 27.46], [6.57, 4.77, 25.48], [2.51, 0.66, 24.49], [5.79, 6.12, 23.5], [5.87, 6.18, 21.33]], "relaxed_positions_A": [[3.67, 0.0, 7.08], [1.22, 0.0, 7.09], [2.44, 4.76, 8.12], [2.45, 2.07, 8.12], [4.89, 3.41, 8.11], [4.89, 1.04, 9.1], [4.89, 5.78, 9.1], [3.67, 3.41, 10.49], [6.11, 3.41, 10.49], [2.45, 5.71, 10.48], [2.44, 1.11, 10.48], [4.89, 5.81, 11.84], [4.89, 1.0, 11.84], [4.89, 3.41, 12.75], [2.45, 2.05, 12.88], [2.45, 4.76, 12.88], [1.22, 0.0, 13.88], [3.67, 0.0, 13.88], [4.89, 4.77, 14.88], [4.9, 2.04, 14.88], [2.46, 3.41, 14.98], [2.45, 1.02, 15.94], [2.45, 5.79, 15.94], [1.24, 3.4, 17.24], [3.66, 3.41, 17.25], [4.9, 5.73, 17.23], [4.89, 1.08, 17.23], [2.48, 5.88, 18.82], [2.47, 0.93, 18.82], [2.42, 3.4, 19.64], [4.92, 2.08, 19.45], [4.91, 4.73, 19.45], [4.91, 2.04, 31.37], [0.85, 0.68, 30.48], [4.13, 6.12, 29.48], [4.12, 6.12, 27.51], [4.11, 6.13, 25.51], [4.95, 2.02, 24.54], [0.89, 0.67, 23.53], [0.96, 0.6, 21.34], [2.47, 3.4, 31.37], [3.29, 2.04, 30.48], [4.13, 0.67, 29.48], [4.12, 0.67, 27.51], [4.11, 0.66, 25.51], [2.51, 3.4, 24.56], [3.33, 2.04, 23.57], [3.26, 2.03, 21.45], [2.47, 6.13, 31.37], [3.29, 4.76, 30.48], [4.13, 3.4, 29.48], [4.12, 3.4, 27.51], [4.13, 3.4, 25.52], [2.5, 6.12, 24.52], [3.33, 4.75, 23.57], [3.26, 4.76, 21.46], [4.91, 4.76, 31.37], [5.74, 3.4, 30.48], [1.68, 2.04, 29.48], [1.67, 2.03, 27.51], [1.67, 2.02, 25.52], [4.95, 4.77, 24.54], [5.79, 3.4, 23.61], [5.71, 3.4, 21.56], [2.47, 0.68, 31.37], [5.74, 6.12, 30.48], [6.57, 4.76, 29.48], [6.57, 4.76, 27.51], [6.56, 4.77, 25.52], [2.5, 0.67, 24.52], [5.78, 6.12, 23.53], [5.85, 6.19, 21.35]], "largest_force_eV_per_A": 0.032}, "run_times": ["structure search with the learned potential PET-MAD and D3 (72 atoms): 122 s on 16 vCPUs (Intel Xeon).", "r²SCAN+rVV10 relaxation of a slab in our DFT code, 7 runs (32 to 72 atoms): 57 to 391 s each on 16 vCPUs (AMD EPYC, Intel Xeon).", "r²SCAN+rVV10 single point of a slab in our DFT code, 7 runs (32 to 72 atoms): 28 to 279 s each on 16 vCPUs (AMD EPYC, Intel Xeon)."]}